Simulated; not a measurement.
{"formula": "Ca2NiIrSn2", "space_group": "Ibam", "property": "Bader charges", "method": {"name": "r²SCAN, with Bader's analysis of the density", "program": "our DFT code", "known_error": "In our tests on over 100 crystals, our DFT code's and VASP's mean charges of an element differed by 0.01 e in the median, and by about 0.3 e at most, in perchlorates, where our DFT code's match a calculation with all the electrons."}, "notes": ["A Bader charge is not an oxidation state: in a salt it's usually smaller, and in an alloy it also counts how the atoms share the space.", "Our own script averages the atoms' charges, and gives any maximum of the density on a bond between two like atoms of a non-metal or metalloid to those atoms.", "Electrons between the atoms, as in an electride, count as an atom's unless the density has a maximum there.", "The values leave out spin–orbit coupling."], "caution": "The crystal's structure or ground state is in some doubt; see the notes after the results.", "values": {"mean_charges_e": {"Ca": 1.36, "Ni": -0.45, "Ir": -1.27, "Sn": -0.5}, "mean_basin_volumes_Å3": {"Ca": 15.1, "Ni": 16.3, "Ir": 24.5, "Sn": 33.0}}, "structure": {"cell": {"a": 6.256, "b": 13.973, "c": 6.265}, "sites": [["Ca", "8j", 0.2404, 0.3458, 0], ["Ni", "4a", 0, 0, 0.25], ["Ir", "4b", 0.5, 0, 0.25], ["Sn", "8j", 0.2351, 0.1021, 0]], "relaxed_in": "r²SCAN", "starting_structure": "a calculated one from the Alexandria database"}, "ground_state": {"method": "r²SCAN", "program": "our DFT code", "energy_above_hull_meV_per_atom": 42, "magnetic_order": "ferromagnetic", "kind_of_order_is_decided_in_this_method": false}, "notes_on_the_results": {"notes": ["The remaining notes are on the crystal's structure and ground state.", "The magnetic order is undecided, since the lowest states are too close to rank with confidence. DFT often gives a metal weak moments that the real one lacks, so this one's may not be real."]}, "run_times": {"this_property": ["Our DFT code, r²SCAN single point with Bader charges (12 atoms, 480 k-points, spin-polarised): 70 s on 16 vCPUs (AMD EPYC)."]}}